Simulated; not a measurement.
{"formula": "Tl2YScS4", "space_group": "P2/m", "property": "relaxed structure and formation energy", "method": {"name": "r²SCAN+rVV10", "program": "our DFT code"}, "notes": ["A learned potential took the relaxation's first steps, and DFT finished it. No distortion of lower symmetry was looked for, except any that an order of spins or orbitals brings, so the crystal may be unstable against one.", "The values with spin–orbit coupling rest on a further run, with no atom moved. All the others leave it out. In our tests on six compounds, our DFT code and VASP differed by 0.01 eV per atom on average in the coupling's effect on the formation energy.", "The hull is built from a list of measured and predicted phases of these elements, in the same method. Most of those were relaxed by a learned potential and then loosely by DFT, which in a few left the potential's cell as it was.", "In our tests the cohesive energies of 22 transition metals missed by 0.4 eV per atom on average, and a compound carries its elements' errors in proportion.", "Without spin–orbit coupling, which lowers free atoms of Tl, Pb, Bi and Po, the cohesive energy is too high.", "A label such as Tl1 counts that element's sites, in the structure's order.", "Our list of phases has no other structure of this formula, so none was compared.", "Without spin–orbit coupling, a narrow gap in r²SCAN+rVV10 of a compound of Sb, Te, Hg or Tl can be too wide as well as too narrow.", "With spin–orbit coupling a gap in r²SCAN+rVV10 is usually too narrow, so it needn't be nearer the real one than the gap without."], "structure": {"cell": {"a": 6.728, "b": 3.885, "c": 7.773, "beta": 106.73}, "sites": [["Tl", "1a", 0, 0, 0], ["Tl", "1e", 0.5, 0.5, 0], ["Y", "1f", 0, 0.5, 0.5], ["Sc", "1g", 0.5, 0, 0.5], ["S", "2m", 0.2446, 0, 0.6976], ["S", "2n", 0.2806, 0.5, 0.3074]], "relaxed_in": "r²SCAN+rVV10", "before_relaxation": {"source": "a calculated one from the Alexandria database", "space_group": "P2/m", "cell": {"a": 6.798, "b": 3.926, "c": 7.833, "beta": 106.77}, "sites": [["Tl", "1a", 0, 0, 0], ["Tl", "1e", 0.5, 0.5, 0], ["Y", "1f", 0, 0.5, 0.5], ["Sc", "1g", 0.5, 0, 0.5], ["S", "2m", 0.2441, 0, 0.6959], ["S", "2n", 0.2814, 0.5, 0.3092]]}}, "values": {"formation_energy_eV_per_atom": -1.659, "energy_above_hull_meV_per_atom": 13, "cohesive_energy_eV_per_atom": 4.86, "band_gap_eV": 1.17, "gap_is_direct": false, "least_direct_gap_eV": 1.47, "density_g_per_cm3": 5.73, "volume_Å3_per_atom": 24.32, "magnetic_order": "none", "formation_energy_with_spin_orbit_eV_per_atom": -1.621, "band_gap_with_spin_orbit_eV": 1.04, "least_direct_gap_with_spin_orbit_eV": 1.43, "dimensions_of_bonding": 3, "is_polar": false, "nearest_neighbours_Å": {"Sc–S": 2.61, "Y–S": 2.72, "Tl–S": 3.15}, "neighbours": {"Tl1": "6 S at 3.23 Å [TlS₆ octahedron, angles 74 to 106°]", "Tl2": "6 S at 3.15 Å", "Y": "6 S (4 at 2.72 and 2 at 2.73 Å) [YS₆ octahedron, angles 85 to 95°]", "Sc": "6 S (2 at 2.61 and 4 at 2.63 Å) [ScS₆ octahedron, angles 85 to 95°]", "S1": "1 Sc at 2.61 Å, 2 Y at 2.72 Å and 3 Tl (2 at 3.15 and 1 at 3.23 Å)", "S2": "2 Sc at 2.63 Å, 1 Y at 2.73 Å and 3 Tl (1 at 3.15 and 2 at 3.23 Å)"}, "shortest_distances_of_other_pairs_Å": {"Tl–Tl": 3.88, "Y–Sc": 3.88, "Y–Y": 3.88, "Sc–Sc": 3.88}, "lowest_mixture_of_other_formulas": [{"formula": "TlScS2", "space_group": "P6_3/mmc", "share_of_atoms": 0.5, "formation_energy_eV_per_atom": -1.608, "structure_is_from": "the Materials Project"}, {"formula": "TlYS2", "space_group": "R-3m", "share_of_atoms": 0.5, "formation_energy_eV_per_atom": -1.736, "structure_is_from": "the Materials Project"}], "energy_above_that_mixture_meV_per_atom": 13}, "notes_on_the_results": {"notes": ["Through its 6 S, Tl1 shares edges with 6 Tl, 4 Y and 2 Sc, and corners with 6 Sc. Through its 6 S, Tl2 shares edges with 6 Tl, 2 Y and 4 Sc, and corners with 6 Y. Through its 6 S, Y shares edges with 6 Tl, 2 Y and 4 Sc, and corners with 6 Tl. Through its 6 S, Sc shares edges with 6 Tl, 4 Y and 2 Sc, and corners with 6 Tl.", "The formation energy is relative to hcp Tl, hcp Y (ferromagnetic in r²SCAN+rVV10, unlike the real metal; the moments lower that metal by about 40 meV per Y atom), hcp Sc (ferromagnetic in r²SCAN+rVV10, unlike the real metal; the moments lower that metal by about 40 meV per Sc atom) and orthorhombic S₈.", "No moments survive from a start with parallel spins.", "The band gap is indirect, from the zone-boundary point k = (0, 0, 0.5) to the zone-boundary point k = (0.5, 0.5, −0.5). The least direct gap lies at the zone-boundary point k = (0, 0, 0.5). Here k is in the reciprocal axes of the conventional cell."], "on_the_method": {"known_error": "On compounds with a large volume per atom in our tests, it missed measured formation enthalpies by 0.06 eV per atom and volumes by 1.7% on average. Its competing phases and elements may have used any of our builds. Put on one zero, their energies agreed within 0.13 meV per atom in nine of ten, but about one magnetic run in fifty ended in another state."}}, "run_times": {"relaxation_and_ground_state": ["The learned potential PET-MAD, first guess at the structure, which DFT may not use (8 atoms): 13 s on 4 vCPUs (Intel Xeon).", "Our DFT code, r²SCAN+rVV10 single point, 2 runs (8 atoms): 7 s (32 k-points) and 13 s (50 k-points, spin-polarised) on 4 vCPUs (Intel Xeon).", "Our DFT code, r²SCAN+rVV10 relaxation (8 atoms, 50 k-points, 5 steps): 15 s on 4 vCPUs (Intel Xeon).", "Our DFT code, r²SCAN+rVV10 relaxation (8 atoms, 200 k-points, 5 steps): 6 s on 16 vCPUs (AMD EPYC).", "Our DFT code, r²SCAN+rVV10 single point with band energies (8 atoms, 50 k-points, bands at 117 k-points): 4 s on 16 vCPUs (AMD EPYC).", "Our DFT code, r²SCAN+rVV10 single point with band energies (8 atoms, 50 k-points, bands at 21 k-points): 12 s on 4 vCPUs (Intel Xeon).", "Our DFT code, r²SCAN+rVV10+SOC single point with band energies, 2 runs (8 atoms, 32 k-points): 8 s (with a search for the band edges over many further k-points) and 9 s (bands at 12 k-points) on 16 vCPUs (Intel Xeon).", "Together these used 11 vCPU-minutes."]}}